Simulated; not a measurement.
{"formula": "NaSnN", "space_group": "P6_3mc", "property": "piezoelectric response", "method": {"name": "r²SCAN+rVV10, from the Berry phases and stresses of strained cells, the Born charges and the vibrations at Γ, at 0 K, with the response to a field in r²SCAN", "program": "dft", "known_error": "In our tests of r²SCAN on three crystals like wurtzite, d₃₃ was 2 to 20% from the measured one, and a soft crystal's coefficients, or those whose electrons' and atoms' parts largely cancel, can be much further off."}, "notes": ["The coefficients are the independent ones of one domain, in Voigt's notation, with x along a and y in the plane of a and b. e is for a held strain, and d for a free crystal. Both change sign in the inverted crystal.", "The values leave out spin–orbit coupling.", "The remaining notes are on the crystal's structure and ground state.", "One of its competing phases is an azide, and r²SCAN makes azides too stable beside N₂. So an azide can seem stable though the real one would release energy by giving off N₂.", "The gap in r²SCAN+rVV10 is typically 20 to 30% too narrow, by our tests."], "caution": "Some of these results are doubtful; see the notes after them.", "values": {"largest_longitudinal_e_C_per_m2": 0.45, "largest_longitudinal_d_pC_per_N": 9.7, "largest_shear_d_pC_per_N": 23.3, "size_of_hydrostatic_d_pC_per_N": 3.5, "largest_longitudinal_g_mV_m_per_N": 90.6, "largest_thickness_coupling_k2_percent": 2.3, "largest_shear_thickness_coupling_k2_percent": 7.6, "largest_clamped_film_e31f_C_per_m2": 0.47, "largest_harvesting_figure_GPa": 1.9, "e_C_per_m2": {"e15": 0.44, "e31": 0.08, "e33": 0.31}, "d_pC_per_N": {"d15": 23.3, "d31": 0.1, "d33": 3.2}, "elastic_constants_GPa": {"C11": 172, "C12": 41.3, "C13": 16.4, "C33": 96.6, "C44": 18.8}}, "structure": {"cell": {"a": 3.32, "c": 10.806}, "sites": [["Na", "2b", "1/3", "2/3", 0], ["Sn", "2a", 0, 0, 0.2443], ["N", "2b", "1/3", "2/3", 0.6456]], "relaxed_in": "r²SCAN+rVV10", "starting_structure": "a measured one from the Crystallography Open Database"}, "ground_state": {"method": "r²SCAN+rVV10", "program": "dft", "energy_above_hull_meV_per_atom": 0, "magnetic_order": "none"}, "notes_on_the_results": {"notes": ["The longitudinal e is largest in size along any direction 45° from c, at +0.45 C/m². Of that, +0.81 comes from the electrons with the atoms held, and −0.36 from the atoms' shifts, to which the vibration at 415 cm⁻¹ (91% N, by kinetic energy) gives −0.54.", "A plate's most nearly longitudinal thickness vibration has a coupling k² of up to 2.3%, with the plate's normal along any direction 33° from c. Along it, the static permittivity with the cell held is 9.9, and the stiffness against stretching is 85 GPa. A shear thickness vibration's k² is up to 7.6%, with the normal along any direction normal to c. Its motion is along (x, y, z) = (0.00, 0.00, 1.00) if the normal lies along x, with an e of 0.44 C/m² in size and a stiffness at zero field of 18.8 GPa. The static permittivity along that normal is 13.9.", "In a film that its substrate holds in the plane, the transverse coefficient e₃₁,f, which is the charge on its faces for a stretch in the plane, is up to 0.47 C/m² in size, with the film's normal along any direction 62° from c. With that normal, e₃₁,f is −0.47 C/m² for a stretch along (x, y, z) = (−0.47, 0.00, 0.88) if the normal lies between x and z, against −0.06 for one across that. Of the −0.47, −1.13 comes from the electrons with the atoms held, and +0.66 from the atoms' shifts, to which the vibration at 415 cm⁻¹ (91% N, by kinetic energy) gives +0.96. The harvesting figure e₃₁,f²/ε is up to 1.9 GPa, with the normal along any direction 58° from c, where the film's relative permittivity is 12.8.", "In size, the largest longitudinal d is 9.7 pC/N, along any direction 52° from c. The largest voltage coefficient g of a plate with electrodes on its faces, which is d over the free crystal's permittivity, both along its normal, is 90.6 mV m/N, along any direction 44° from c. The largest shear coefficient of any cut is 23.3 pC/N in size, with the field along any direction normal to c, and the shear in a plane that contains the field. The hydrostatic coefficient, which is the polarisation that an equal pressure on all sides gives, is 3.5 pC/N in size. For a field along the polar axis, in whichever sense gives the larger result, the least of the three principal strain coefficients is 0.1 pC/N. That is no further from zero than its error of 0.8 pC/N, so its sign isn't settled."]}, "run_times": {"this_property": ["r²SCAN+rVV10 finite-difference Γ-point phonons with their ground state (6 atoms, 192 k-points): 18 s on 16 vCPUs (AMD EPYC).", "r²SCAN DFPT permittivity and Born charges with their ground state (6 atoms, 192 k-points, further k-points of its own for the field's response): 26 s on 4 vCPUs (AMD EPYC).", "r²SCAN+rVV10 single point with Berry-phase polarisation, 5 runs (6 atoms, 300 k-points): 7 to 14 s each on 4 vCPUs, summing to 49 s.", "Together these used 9.8 vCPU-minutes."]}}